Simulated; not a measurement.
{"formula": "YSe", "space_group": "P6_3/mmc", "property": "orbital make-up of the electronic states", "method": {"name": "r²SCAN, with Löwdin's projections of the states", "program": "our DFT code", "known_error": "In our tests on 61 crystals, our DFT code and VASP agreed within 0.05 eV on a centre and 1 point on a share nine times in ten, but another choice of orbitals often changes a share by 10 to 60% of itself, and typically moves a centre by 0.1 eV, or by 0.3 for an early metal's d and 0.7 for a metal's p."}, "notes": ["Our DFT code projects the states on free atoms' orbitals, made orthogonal by Löwdin's method, and our own script averages over energy, so counts and shares are approximate.", "A shell's centre is the mean energy of the middle 80% of its filled states, over all its element's atoms, and its marks are the means around their 10% and 90% points. Its count includes its share of the bonds, so a formally empty shell has one too.", "Energies are from the Fermi level, and states are counted down to −17 eV. A shell may have gaps between its marks, so its centre is a mean and needn't be a level. Weight in a distant band can pull a mark far out, and the centre too.", "Densities of states are of both spins, and are converged to about 5%, except beside narrow peaks and in dips. Those at the Fermi level are averaged over about 0.1 eV, so beside a steep edge they take in its tail.", "The rest of the states lies in shells that aren't named, such as most elements' outer s, or in no orbital, as between the atoms. Most metals' empty p shells aren't projected on, so their neighbours' counts and shares take in part of that weight.", "The d shell of Y is wide enough to take in part of the neighbours' states, so its weight in the filled states and at the Fermi level can be too high.", "These states are calculated without spin–orbit coupling, which would split Se 4p."], "structure": {"cell": {"a": 4.011, "c": 13.836}, "sites": [["Y", "4f", "1/3", "2/3", 0.6164], ["Se", "2a", 0, 0, 0], ["Se", "2c", "1/3", "2/3", 0.25]], "relaxed_in": "r²SCAN", "starting_structure": "a calculated one from the Open Quantum Materials Database"}, "values": {"filled_shells": {"Y 4d": {"electrons_per_atom": 2.2, "centre_eV": null, "lower_mark_eV": null, "upper_mark_eV": -0.5}, "Se 4p": {"electrons_per_atom": 4.6, "centre_eV": -5.2, "lower_mark_eV": -6.4, "upper_mark_eV": -4.1}}, "states_at_the_fermi_level_per_eV_per_atom": 0.29, "mean_states_per_eV_per_atom_in_ranges_from_the_fermi_level": {"−1.5 to 0 eV": 0.31, "−0.3 to 0 eV": 0.22, "0 to 0.3 eV": 0.47, "0 to 1.5 eV": 0.72}, "shares_at_the_fermi_level_percent": {"Y 4d": 86, "Se 4p": 6, "the rest": 8}, "states_at_the_fermi_level_per_eV_per_atom_of_its_element": {"Y 4d": 0.51, "Se 4p": 0.034}}, "ground_state": {"method": "r²SCAN", "program": "our DFT code", "energy_above_hull_meV_per_atom": 0, "magnetic_order": "none"}, "notes_on_the_results": {"notes": ["Part of Y 4d lies far down, among the s bands, which pull its lower mark down to −10.7 eV, and can pull its centre too, which comes out at −3.68 eV, so neither is given as a value.", "Within 1.5 eV of the Fermi level the density of states, per eV and atom and averaged over about 0.1 eV, is highest (1.06) at +1.10 eV. Within 1.5 eV of the Fermi level it is lowest (0.15) at the lower end of that range."]}, "run_times": {"this_property": ["Our DFT code, r²SCAN single point with density of states (8 atoms, 300 k-points, 1,805-point k-mesh for the density of states): 34 s on 4 vCPUs (AMD EPYC)."]}}